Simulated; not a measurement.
{"formula": "K2FeGeTe4", "space_group": "I-42m", "property": "refractive index and optical absorption", "method": {"name": "r²SCAN+rVV10 by independent particles, moved to HSE06's gap, without excitons, local fields, phonons or spin–orbit coupling", "program": "dft", "known_error": "We have no test on magnets, and in our tests on 54 other crystals with direct gaps over 1.2 eV, it missed the refractive index measured below the gap by 3% on average."}, "notes": ["Spin–orbit coupling, which is left out, may change the gap and this spectrum.", "HSE06 can open a false gap in a magnetic chalcogenide, pnictide or intermetallic compound of V, Cr, Fe, Co or Ni that is really a metal, or make a real gap far too wide: in one of our tests three times the measured one.", "The onsets share the error of HSE06's gap. In our tests on 44 magnetic insulators of 3d metals, HSE06 missed the measured gap, mostly an edge of absorption, by 0.7 eV on average, and was usually too wide.", "Coordinates of k are in the reciprocal axes of the conventional cell.", "The remaining notes are on the crystal's structure and ground state.", "r²SCAN+rVV10 can choose the wrong magnetic order, or give one to a crystal that really has none."], "caution": "Some of these results are doubtful; see the notes after them.", "structure": {"cell": {"a": 8.484, "c": 7.026}, "sites": [["K", "4c", 0, 0.5, 0], ["Fe", "2a", 0, 0, 0], ["Ge", "2b", 0, 0, 0.5], ["Te", "8i", 0.1644, 0.1644, 0.2526]], "relaxed_in": "r²SCAN+rVV10", "starting_structure": "a calculated one from the Alexandria database"}, "values": {"refractive_index_at_long_wavelengths": 2.85, "electronic_permittivity": 8.13, "refractive_index_at_589_nm": 2.72, "refractive_index_at_589_nm_by_polarisation": {"across c": 2.83, "along c": 2.56}, "birefringence_at_long_wavelengths": 1.007, "birefringence_at_589_nm": 0.288, "abbe_number": null, "onset_of_direct_absorption_at_1_per_μm_eV": 1.5, "onset_above_band_gap_eV": 0.49, "onset_of_direct_absorption_at_10_per_μm_eV": 1.5, "direct_absorption_at_589_nm_per_μm": 7.6, "efficiency_of_an_ideal_solar_cell_0.5_μm_thick_by_direct_absorption_percent": 18.7}, "ground_state": {"method": "r²SCAN+rVV10", "program": "dft", "energy_above_hull_meV_per_atom": 20, "magnetic_order": "ferromagnetic"}, "notes_on_the_results": {"notes": ["Every transition is moved up by 0.99 eV, which makes the least direct gap 1.50 eV, as in HSE06. The band gap in HSE06 is 1.00 eV, and without phonons nothing is absorbed between the two.", "The transition across r²SCAN+rVV10's least direct gap, at a point near k = (0.27, 0.27, 0.5), is weak: its Kane energy 2|p|²/m is 0.49 eV, as a mean over polarisations (0.01 across c and 1.4 along c). The first transition at that point whose mean Kane energy is 1 eV or more lies 2.54 eV higher. But absorption is strong just above that gap, so the transition across the least direct gap doesn't describe the edge.", "The polarisations' onsets lie close together: their spread, from where one reaches 1 per μm to where all do, is 0.01 eV.", "Up to 8 eV, the mean ε₂, smoothed by 0.1 eV, has peaks of 9.3 at 1.6 eV, 5.5 at 3.4 eV, 8.3 at 5.7 eV and 8.5 at 7.1 eV.", "Light of 589 nm lies above the direct gap, so the index there is the real part of a complex one, which we haven't tested and which can change fast with the wavelength. The mean index rises by 0.3930 from 656 to 486 nm, for an Abbe number of 4.4, which doesn't count, since the crystal absorbs at or near those wavelengths.", "Sunlight (AM1.5G) offers 48.1 mA/cm² above the band gap of 1.00 eV, of which a film 500 nm thick on a mirror, with no reflection at its front, absorbs 29.1 by direct transitions. With only the radiative loss of a perfect absorber with that gap, a film's efficiency would be 18.7%. With so indirect a gap a real film also absorbs with a phonon's help, as silicon does, and could be far more efficient. That is as uncertain as the absorption near the edge.", "The shift exceeds the gap that it corrects, so the strength of the absorption near the edge is uncertain. Where that absorption is strong, the index is uncertain too, even at long wavelengths. In a magnet one shift for all transitions is crude, and those within an ion's own shell, which colour many such crystals, are missing. Its magnetic order, with its orbitals, has less symmetry than the given structure, and so adds to any difference between polarisations. Domains, or warmth, would average that part out. If p, d or f levels of Te form a band edge, spin–orbit coupling mixes them, which can brighten a weak or forbidden transition, though not one that parity forbids.", "The order of its spins splits polarisations that the given structure makes alike, so the spread of the onsets is unsure, and the birefringence may owe something to that order.", "The remaining notes are on the crystal's structure and ground state.", "A distortion to a lower symmetry shifts atoms by up to 0.02 Å, which is averaged out in the structure that is given.", "Calculated moments can open a gap as narrow as this crystal's in one that is really a metal, as r²SCAN's do in TaSe₂, though a real gap may also be wider."]}, "run_times": {"this_property": ["HSE06 single point with band energies (8 atoms, 3×3×3 k-mesh, bands at 6 k-points, spin-polarised): 77 s on 16 vCPUs (Intel Xeon).", "r²SCAN+rVV10 single point with independent-particle optics (8 atoms, 192 k-points, 48-point k-mesh for the optics, 108 bands, k·p interpolation between the k-points, spin-polarised): 45 s on 16 vCPUs (Intel Xeon).", "r²SCAN+rVV10 single point with independent-particle optics (8 atoms, 192 k-points, 1 k-point for the optics, 19 empty bands, spin-polarised): 68 s on 16 vCPUs (Intel Xeon).", "Together these used 51 vCPU-minutes."]}}